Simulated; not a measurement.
{"formula": "S4I2O15", "space_group": "P1", "property": "effective masses", "method": {"name": "r²SCAN+rVV10 without spin–orbit coupling or phonons, as the bare bands' conductivity masses, averaged over each edge's carriers at 300 K", "program": "The DFT code and BoltzTraP2 26.3.1", "known_error": "We have no test on bands as narrow as its holes', whose masses depend strongly on the functional, and whose real carriers often hop as small polarons, while in our tests the electrons' masses of 12 semiconductors were 8% off HSE06's."}, "notes": ["A carrier's mass is the harmonic mean over directions.", "The distance to the next band is the least at one k-point, among the states within 0.1 eV of the edge.", "A density-of-states mass gives the effective density of states at 300 K, and can lie under the conductivity mass where a band isn't parabolic.", "Values are capped at 50 mₑ. A heavier mass is only rough, and the interpolation's noise can make it far too light.", "Coordinates of k are in the reciprocal axes of the conventional cell.", "The remaining notes are on the crystal's structure and ground state.", "The gap in r²SCAN+rVV10 is typically 20 to 30% too narrow, by our tests."], "structure": {"cell": {"a": 5.309, "b": 6.693, "c": 8.983, "alpha": 96.04, "beta": 94.38, "gamma": 109.51}, "sites": [["S", "1a", 0, 0, 0], ["S", "1a", 0.162, 0.5359, 0.6264], ["S", "1a", 0.5729, 0.0429, 0.402], ["S", "1a", 0.815, 0.558, 0.046], ["I", "1a", 0.2999, 0.0287, 0.7165], ["I", "1a", 0.4944, 0.5532, 0.3293], ["O", "1a", 0.0551, 0.0684, 0.1579], ["O", "1a", 0.0734, 0.5507, 0.0235], ["O", "1a", 0.1487, 0.5391, 0.4578], ["O", "1a", 0.2467, 0.9646, 0.9402], ["O", "1a", 0.2985, 0.3954, 0.6731], ["O", "1a", 0.3236, 0.0275, 0.4791], ["O", "1a", 0.3864, 0.7648, 0.696], ["O", "1a", 0.4686, 0.8293, 0.2814], ["O", "1a", 0.5711, 0.3879, -0.0082], ["O", "1a", 0.6168, 0.2099, 0.3071], ["O", "1a", 0.7731, 0.7573, 0.9732], ["O", "1a", 0.7922, 0.0402, 0.5029], ["O", "1a", 0.8282, 0.6293, 0.2189], ["O", "1a", 0.8826, 0.1057, 0.9005], ["O", "1a", 0.9072, 0.5212, 0.674]], "relaxed_in": "r²SCAN+rVV10", "starting_structure": "a calculated one from the Materials Project"}, "values": {"electron_mass_mₑ": 1.4, "electron_masses_by_direction_mₑ": {"along b": 0.46, "at 12° from c": "over 50", "at 10° from the normal to the bc plane": "over 50"}, "electron_density_of_states_mass_mₑ": 7.4, "effective_density_of_conduction_states_at_300_K_per_cm3": 5.1e+20, "conduction_bottom_at": "zone-boundary point k = (−0.5, 0.5, 0.5)", "distance_to_the_next_conduction_band_eV": 0.34, "hole_mass_mₑ": 5.1, "hole_masses_by_direction_mₑ": {"at 24° from a": 3.8, "at 19° from [011]": 5.0, "at 9° from [11−1]": 7.5}, "hole_density_of_states_mass_mₑ": 3.9, "effective_density_of_valence_states_at_300_K_per_cm3": 1.9e+20, "valence_top_at": "zone-boundary point k = (0.5, 0, 0)", "distance_to_the_next_valence_band_eV": 0.26}, "ground_state": {"method": "r²SCAN+rVV10", "program": "dft", "energy_above_hull_meV_per_atom": 0, "magnetic_order": "none"}, "notes_on_the_results": {"notes": ["Electrons, whose edge lies at the zone-boundary point k = (−0.5, 0.5, 0.5): 0.46 mₑ along b, 170 at 12° from c and 450 at 10° from the normal to the bc plane, with a harmonic mean of 1.38. Their density-of-states mass, with all bands and valleys, is 7.41 mₑ. At the edge's own wavevector, the next band lies 0.42 eV higher. Among the states within 0.1 eV of the edge, that vertical distance falls to about 0.34 eV."]}, "run_times": {"this_property": ["r²SCAN+rVV10 single point with band energies, 5 runs (21 atoms, 40 k-points): from 25 s (bands at 100 k-points) to 61 s (bands at 320 k-points) on 16 vCPUs (AMD EPYC), summing to 3.2 min.", "BoltzTraP2, band interpolation and Boltzmann transport (21 atoms, 4 bands, 624 irreducible k-points): 9 s on 4 vCPUs (AMD EPYC).", "Together these used 51 vCPU-minutes."]}}